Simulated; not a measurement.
{"formula": "NiPtTe4", "space_group": "P2/m", "property": "one free layer's structure and bands, and the energy to peel it off the crystal", "method": {"name": "r²SCAN+rVV10", "program": "dft", "known_error": "In our tests its exfoliation energies lay within the wide scatter of measurements for three crystals and 35% under the one measurement for a fourth, and of gapless layers only graphene has been compared, whose work function it put 0.3 eV too low."}, "notes": ["Energies are for each Å² that the layer has in the crystal.", "The layer's values leave out spin–orbit coupling.", "The shortest contact between the crystal's layers is Te–Te.", "The layer was relaxed with about 14 Å of vacuum between its images, keeping its symmetry, and wasn't tested for distortions or unstable vibrations. Its cell is converged to about 0.3% by its stress, with any steps made between relaxations in fixed cells.", "The space group and the ground state are the bulk crystal's, as are the sizes of the errors in the later notes, though their warnings about the method hold for the layer too."], "values": {"exfoliation_energy_meV_per_Å2": 32.4, "exfoliation_energy_meV_per_atom": 146, "layer_band_gap_eV": 0.0, "layer_work_function_eV": 4.58, "layer_magnetic_order": "none", "layer_thickness_between_outermost_nuclei_Å": 2.79, "layer_strain_when_freed_percent": {"least": -2.0, "greatest": -1.9}, "layer_spacing_in_the_crystal_Å": 5.28, "shortest_contact_between_layers_Å": 3.42}, "structure": {"free_layer": {"layer_group_in_its_standard_setting": "p2/m11", "cell": {"a": 3.872, "b": 6.714, "gamma": 90.0}, "columns": ["element", "x", "y", "height_Å"], "atoms": [["Ni", 0.0, 0.0, 0.0], ["Pt", 0.5, 0.5, 0.0], ["Te", 0.0, 0.3223, -1.397], ["Te", 0.5, 0.844, -1.343], ["Te", 0.5, 0.156, 1.343], ["Te", 0.0, 0.6777, 1.397]], "relaxed_in": "r²SCAN+rVV10"}, "bulk_crystal": {"cell": {"a": 5.285, "b": 3.946, "c": 6.851, "beta": 90.54}, "sites": [["Ni", "1a", 0, 0, 0], ["Pt", "1f", 0, 0.5, 0.5], ["Te", "2m", 0.2602, 0, 0.3276], ["Te", "2n", 0.2453, 0.5, 0.8448]], "relaxed_in": "r²SCAN+rVV10", "starting_structure": "a calculated one from the Alexandria database"}}, "ground_state": {"method": "r²SCAN+rVV10", "program": "dft", "energy_above_hull_meV_per_atom": 10, "magnetic_order": "none"}, "notes_on_the_results": {"notes": ["The layer's bands touch or nearly do, so in this method any gap is under 0.05 eV."]}, "run_times": {"this_property": ["r²SCAN+rVV10 single point, 13 runs (6 atoms): from 16 s to 37 s (both of those: 1,456 k-points) on 16 vCPUs (AMD EPYC), summing to 5.1 min.", "r²SCAN+rVV10 single point, 2 runs (6 atoms, cell with vacuum): 14 s (112 k-points) and 22 s (126 k-points) on 4 vCPUs (AMD EPYC).", "r²SCAN+rVV10 relaxation in a fixed cell, 4 runs (6 atoms, 112 k-points, cell with vacuum): from 12 s (4 steps) to 15 s (5 steps) on 16 vCPUs (AMD EPYC), summing to 53 s.", "r²SCAN+rVV10 single point with band energies, 3 runs (6 atoms, 126 k-points, cell with vacuum): from 10 s (bands at 9 k-points) to 18 s (bands at 169 k-points) on 16 vCPUs (AMD EPYC), summing to 40 s.", "Together these used 1.8 vCPU-hours."]}}